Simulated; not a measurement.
{"material": "Fe(110) on AlF₃(10−10) (rhombohedral trifluoride structure)", "family": "metal films on oxides and halides", "design": {"metal": "Fe(110)", "substrate": "AlF3(10-10)"}, "interface": "Fe(110) on AlF₃(10−10) (rhombohedral trifluoride structure)", "metal_structure": "bcc", "model": "A clean film on a clean face, at 0 K. It is strained to a common cell with at least six of its atoms to a layer, and never to a smaller one or a multiple of that, even where the two lattices match, so it usually meets the face at many different sites. The work of adhesion is the work to part them, or twice the metal's surface energy if that is less. The contact angle follows from it by the Young–Dupré equation.", "method": "r²SCAN+rVV10 with PAW at 450 eV, in the DFT code. The learned potential PET-MAD searched for the face's reconstruction and the film's placing, and DFT relaxed the lowest that it found, with the ceramic's lower half held and the film's outer layers rigid. There is no dipole correction. Each material's crystal and surface energy, and an insulator's band edges, were calculated once beforehand, and aren't among this design's timed runs.", "check_against_measurements": {"summary": "The work of adhesion was compared with published wetting, mostly read at second hand (Harding 1970, Ogino 1973, Li 1992, Gladkikh 2015, and others). Nearly all is of liquid drops, whose works were divided by 0.78, the median ratio of the liquids' measured tensions to the calculated surface energies. On 46 pairs, changes were 0.73 J/m² off, against 0.84 for predicting none, but changes of substrate alone were no better than predicting none, and Fe, Co and Ni on silica came out about 1 J/m² too low. So the least change is supported only for a change of metal. A single contact angle, fitted to all pairs, does better, at 0.60. Pairs that reacted in the laboratory were left out, though some are allowed here, such as Ti on MgO. The angle was not scored, and the height and the barrier are unchecked. Three pairs that were found later, on Y₂O₃ and BaTiO₃, were missed by 0.4 to 0.6 J/m², and leave those figures nearly as they are. Only 16 of the listed crystals were compared, so the rest are unchecked, as are films of Sb, Bi and compounds.", "properties": {"work of adhesion": {"bar": "missed, with an error in a change of 0.73 J/m² where at most 0.45 was allowed, and 73% of signs right where 80% were needed", "least_change_taken_as_resolved": "0.8 J/m²"}}, "failed": {"a work of adhesion's change between two substrates": "an error in a change of 0.68 J/m², against a bar of 0.45 and 0.60 for predicting no change"}}, "known_limit": "The work to part is the strained film's, while the metal's surface energy is the unstrained one. The contact angle, the cap on the work of adhesion and any interface energy therefore mix the two, and may be biased where the strain changes the film's area by over 5%, as it does in this cell. The size of that bias wasn't calculated.", "warnings": ["PET-MAD has no spin and distorts iron films, so this placing is little better than random. A defect left in the film can lower the work by about 0.25 J/m².", "The pair was screened for reactions by a potential with no spin, which can miss this metal's."], "work_of_adhesion_J_per_m2": 0.85, "work_to_part_J_per_m2": 0.85, "work_to_part_before_sides_relax_J_per_m2": 2.06, "work_to_part_by_PET_MAD_J_per_m2": 0.76, "given_back_as_sides_relax_J_per_m2": {"film": 0.13, "ceramic": 1.08}, "contact_angle_degrees": 135, "metal_surface_energy_J_per_m2": 2.84, "ceramic_surface_energy_mean_of_both_faces_J_per_m2": 1.28, "first_layer_above_highest_ceramic_atom_angstrom": 2.01, "first_layer_to_nearest_ceramic_atom": {"Fe–F": {"least_angstrom": 2.0, "mean_angstrom": 2.59, "film_atoms": 11, "film_atoms_near_the_least": 4, "near_means_within_angstrom": 0.35}, "Fe–Al": {"least_angstrom": 2.53, "mean_angstrom": 3.14, "film_atoms": 11, "film_atoms_near_the_least": 4, "near_means_within_angstrom": 0.35}}, "in_the_top_angstrom_of_a_cell_of_the_bare_face": "2 F", "area_angstrom2": 60.0, "film_principal_strains": [0.0143, -0.0671], "angle_as_laid_between_film_shortest_in_plane_bond_and_face_shortest_repeat_degrees": 27.5, "k_mesh": [5, 2, 1], "electron_barrier_with_HSE06_edges_eV": 3.8, "ceramic_HSE06_gap_on_its_mesh_eV": 10.71, "barrier_range_over_the_middle_atoms_eV": 1.35, "barrier_definition": "The bulk's HSE06 conduction edge, lined up on the electrostatic potential at the slab's middle atoms, less the slab's r²SCAN+rVV10 Fermi level. The range is the span of those atoms' line-ups. That span is between single sites of a thin, relaxed slab, and isn't the mean's error. In 173 test designs the innermost atoms alone moved the mean by at most about 0.25 eV.", "bulk_HSE06_and_r2SCAN_edges_seconds_on_16_CPUs": 45, "crystals": ["AlF₃ is indexed in R-3c, with a = 4.802 Å, c = 12.491 Å, as DFT relaxed it. It started from the Crystallography Open Database's entry 1000467, which PET-MAD relaxed first."], "structure_relaxed_by_PET_MAD": {"cell_angstrom": [[-1.723, 4.482, 0.0], [-11.66, -4.482, 0.0], [0.0, 0.0, 27.101]], "elements": ["F", "F", "F", "Al", "Al", "F", "F", "F", "F", "F", "F", "Al", "Al", "F", "F", "F", "F", "F", "F", "Al", "Al", "F", "F", "F", "F", "F", "F", "Al", "Al", "F", "F", "F", "F", "F", "F", "Al", "Al", "F", "F", "F", "F", "F", "F", "Al", "Al", "F", "F", "F", "Fe", "Fe", "Fe", "Fe", "Fe", "Fe", "Fe", "Fe", "Fe", "Fe", "Fe", "Fe", "Fe", "Fe", "Fe", "Fe", "Fe", "Fe", "Fe", "Fe", "Fe", "Fe", "Fe", "Fe", "Fe", "Fe", "Fe", "Fe", "Fe", "Fe", "Fe", "Fe", "Fe", "Fe", "Fe", "Fe", "Fe", "Fe", "Fe", "Fe", "Fe", "Fe", "Fe", "Fe"], "positions_angstrom": [[-9.545, -3.097, 5.5], [-5.054, 2.615, 5.503], [-7.877, 0.176, 6.797], [-4.026, -1.445, 6.904], [-11.508, 0.614, 6.903], [-1.625, 1.316, 6.797], [-11.884, -1.04, 6.922], [-5.413, -0.468, 6.921], [-6.192, 1.727, 7.905], [-10.993, -3.19, 7.902], [-3.051, -0.632, 8.058], [-0.953, 2.166, 8.077], [-6.809, -0.006, 8.078], [-10.241, 0.665, 8.059], [-7.124, -1.751, 8.369], [-2.355, 3.25, 8.37], [-1.512, 0.986, 9.309], [-8.015, 0.495, 9.309], [-11.724, -1.414, 9.477], [-7.773, -2.988, 9.477], [-1.943, -0.747, 9.477], [-5.545, -0.08, 9.477], [-4.12, 2.014, 9.749], [-9.263, -2.014, 9.749], [-10.147, 0.215, 10.602], [-3.286, -0.236, 10.591], [-7.001, -2.16, 10.889], [-4.773, 0.745, 10.846], [-10.61, -1.505, 10.872], [-2.541, 3.682, 10.918], [-11.072, -3.209, 11.199], [-6.272, 1.719, 11.068], [-5.404, -0.512, 11.969], [-11.911, -0.972, 12.018], [-4.048, 1.672, 12.225], [-11.659, -4.454, 12.347], [-7.519, 2.238, 12.227], [-9.412, -1.724, 12.248], [-8.031, 0.503, 12.538], [-1.544, 0.976, 12.631], [-2.467, 3.219, 13.369], [-7.135, -1.726, 13.353], [-10.969, -3.731, 13.829], [-8.639, -0.805, 13.554], [-2.936, 1.498, 13.596], [-6.404, 2.051, 13.578], [-3.63, -0.107, 13.856], [-10.197, -0.03, 13.811], [-13.804, 2.72, 15.869], [-12.226, 0.77, 15.886], [-11.771, 3.96, 15.711], [-15.672, 1.46, 15.996], [-14.198, -0.568, 16.085], [-17.501, -0.099, 15.774], [-16.002, -1.984, 16.114], [-19.938, -1.054, 16.055], [-19.749, 1.894, 15.505], [-21.887, -2.4, 16.093], [-21.556, 0.842, 15.876], [-14.273, 3.827, 17.719], [-12.209, 2.508, 17.572], [-10.62, 0.564, 17.702], [-16.195, 2.554, 17.86], [-14.102, 1.201, 17.665], [-18.085, 1.112, 17.753], [-16.087, -0.149, 17.638], [-20.121, 0.598, 17.628], [-18.168, -1.399, 17.61], [-21.987, -0.688, 17.621], [-20.292, -2.54, 17.785], [-13.698, 2.459, 19.583], [-11.855, 0.829, 19.583], [-11.734, 3.681, 19.583], [-15.661, 1.236, 19.583], [-13.818, -0.393, 19.583], [-17.624, 0.014, 19.583], [-15.781, -1.616, 19.583], [-19.588, -1.208, 19.583], [-19.467, 1.644, 19.583], [-21.551, -2.43, 19.583], [-21.431, 0.422, 19.583], [-13.638, 3.885, 21.601], [-11.794, 2.255, 21.601], [-9.951, 0.625, 21.601], [-15.601, 2.662, 21.601], [-13.758, 1.033, 21.601], [-17.564, 1.44, 21.601], [-15.721, -0.19, 21.601], [-19.528, 0.218, 21.601], [-17.684, -1.412, 21.601], [-21.491, -1.004, 21.601], [-19.648, -2.634, 21.601]]}, "structure_relaxed_by_DFT": {"cell_angstrom": [[-1.723, 4.482, 0.0], [-11.66, -4.482, 0.0], [0.0, 0.0, 27.101]], "elements": ["F", "F", "F", "Al", "Al", "F", "F", "F", "F", "F", "F", "Al", "Al", "F", "F", "F", "F", "F", "F", "Al", "Al", "F", "F", "F", "F", "F", "F", "Al", "Al", "F", "F", "F", "F", "F", "F", "Al", "Al", "F", "F", "F", "F", "F", "F", "Al", "Al", "F", "F", "F", "Fe", "Fe", "Fe", "Fe", "Fe", "Fe", "Fe", "Fe", "Fe", "Fe", "Fe", "Fe", "Fe", "Fe", "Fe", "Fe", "Fe", "Fe", "Fe", "Fe", "Fe", "Fe", "Fe", "Fe", "Fe", "Fe", "Fe", "Fe", "Fe", "Fe", "Fe", "Fe", "Fe", "Fe", "Fe", "Fe", "Fe", "Fe", "Fe", "Fe", "Fe", "Fe", "Fe", "Fe"], "positions_angstrom": [[-9.545, -3.097, 5.5], [-5.054, 2.615, 5.503], [-7.877, 0.176, 6.797], [-4.026, -1.445, 6.904], [-11.508, 0.614, 6.903], [-1.625, 1.316, 6.797], [-11.884, -1.04, 6.922], [-5.413, -0.468, 6.921], [-6.192, 1.727, 7.905], [-10.993, -3.19, 7.902], [-3.051, -0.632, 8.058], [-0.953, 2.166, 8.077], [-6.809, -0.006, 8.078], [-10.241, 0.665, 8.059], [-7.124, -1.751, 8.369], [-2.355, 3.25, 8.37], [-1.512, 0.986, 9.309], [-8.015, 0.495, 9.309], [-11.724, -1.414, 9.477], [-7.773, -2.988, 9.477], [-1.943, -0.747, 9.477], [-5.545, -0.08, 9.477], [-4.12, 2.014, 9.749], [-9.263, -2.014, 9.749], [-10.152, 0.214, 10.581], [-3.281, -0.24, 10.582], [-6.995, -2.168, 10.877], [-4.765, 0.737, 10.874], [-10.604, -1.511, 10.867], [-2.526, 3.64, 10.869], [-11.058, -3.232, 11.12], [-6.258, 1.709, 11.104], [-5.393, -0.538, 11.974], [-11.903, -0.99, 11.988], [-4.017, 1.624, 12.258], [-11.662, -4.481, 12.258], [-7.534, 2.214, 12.246], [-9.447, -1.68, 12.247], [-8.043, 0.485, 12.506], [-1.541, 0.932, 12.531], [-2.392, 3.187, 13.331], [-7.162, -1.73, 13.331], [-10.97, -3.673, 13.673], [-8.68, -0.783, 13.575], [-2.853, 1.434, 13.624], [-6.474, 2.019, 13.65], [-3.538, -0.201, 13.854], [-10.175, 0.121, 13.857], [-13.974, 2.621, 15.937], [-12.104, 1.034, 15.63], [-11.96, 3.801, 15.826], [-15.886, 1.44, 16.125], [-14.094, -0.183, 15.854], [-17.778, 0.188, 15.767], [-15.985, -1.524, 15.901], [-19.808, -1.035, 15.951], [-19.723, 1.738, 15.624], [-21.778, -2.233, 15.932], [-21.658, 0.546, 16.041], [-13.85, 4.062, 17.891], [-12.019, 2.399, 17.9], [-10.174, 0.774, 17.928], [-15.817, 2.852, 17.982], [-13.974, 1.191, 17.954], [-17.789, 1.581, 17.948], [-15.945, -0.058, 17.972], [-19.738, 0.393, 17.91], [-17.901, -1.266, 17.875], [-21.713, -0.854, 17.987], [-19.861, -2.469, 17.958], [-13.942, 2.613, 19.992], [-12.098, 0.983, 19.992], [-11.978, 3.835, 19.992], [-15.905, 1.39, 19.992], [-14.062, -0.239, 19.992], [-17.868, 0.168, 19.992], [-16.025, -1.462, 19.992], [-19.832, -1.054, 19.992], [-19.711, 1.798, 19.992], [-21.795, -2.276, 19.992], [-21.675, 0.576, 19.992], [-13.881, 4.039, 22.01], [-12.038, 2.409, 22.01], [-10.195, 0.779, 22.01], [-15.845, 2.816, 22.01], [-14.002, 1.187, 22.01], [-17.808, 1.594, 22.01], [-15.965, -0.036, 22.01], [-19.771, 0.372, 22.01], [-17.928, -1.258, 22.01], [-21.735, -0.85, 22.01], [-19.892, -2.48, 22.01]]}, "run_times": ["search of a film's placings with PET-MAD (92 atoms): 143 s on 16 vCPUs (Intel Xeon).", "r²SCAN+rVV10 relaxation of a slab, 6 runs (44 to 92 atoms): 53 to 719 s each on 16 vCPUs (AMD EPYC, Intel Xeon).", "r²SCAN+rVV10 levels of a slab (92 atoms): 100 s on 16 vCPUs (AMD EPYC)."]}